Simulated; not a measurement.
{"formula": "Ti2Ta6W", "space_group": "P-3m1", "property": "orbital make-up of the electronic states", "method": {"name": "r²SCAN, with Löwdin's projections of the states", "program": "our DFT code", "known_error": "In our tests on 61 crystals, our DFT code and VASP agreed within 0.05 eV on a centre and 1 point on a share nine times in ten, but another choice of orbitals often changes a share by 10 to 60% of itself, and typically moves a centre by 0.1 eV, or by 0.3 for an early metal's d and 0.7 for a metal's p."}, "notes": ["Our DFT code projects the states on free atoms' orbitals, made orthogonal by Löwdin's method, and our own script averages over energy, so counts and shares are approximate.", "A shell's centre is the mean energy of the middle 80% of its filled states, over all its element's atoms, and its marks are the means around their 10% and 90% points. Its count includes its share of the bonds, so a formally empty shell has one too.", "Energies are from the Fermi level, and states are counted down to −17 eV. A shell may have gaps between its marks, so its centre is a mean and needn't be a level. Weight in a distant band can pull a mark far out, and the centre too.", "Densities of states are of both spins, and are converged to about 5%, except beside narrow peaks and in dips. Those at the Fermi level are averaged over about 0.1 eV, so beside a steep edge they take in its tail.", "The rest of the states lies in shells that aren't named, such as most elements' outer s, or in no orbital, as between the atoms. Most metals' empty p shells aren't projected on, so their neighbours' counts and shares take in part of that weight.", "These states are calculated without spin–orbit coupling, which would split Ta 5d and W 5d."], "caution": "The crystal's structure or ground state is in some doubt; see the notes after the results.", "structure": {"cell": {"a": 4.601, "c": 8.614}, "sites": [["Ti", "2d", "1/3", "2/3", 0.4363], ["Ta", "2c", 0, 0, 0.3307], ["Ta", "2d", "1/3", "2/3", 0.1052], ["Ta", "2d", "1/3", "2/3", 0.77], ["W", "1a", 0, 0, 0]], "relaxed_in": "r²SCAN", "starting_structure": "a calculated one from the Alexandria database"}, "values": {"filled_shells": {"Ti 3d": {"electrons_per_atom": 2.8, "centre_eV": -1.24, "lower_mark_eV": -3.1, "upper_mark_eV": -0.2}, "Ta 5d": {"electrons_per_atom": 4.1, "centre_eV": -1.74, "lower_mark_eV": -3.7, "upper_mark_eV": -0.3}, "W 5d": {"electrons_per_atom": 5.1, "centre_eV": -1.93, "lower_mark_eV": -3.9, "upper_mark_eV": -0.5}}, "states_at_the_fermi_level_per_eV_per_atom": 1.16, "mean_states_per_eV_per_atom_in_ranges_from_the_fermi_level": {"−1.5 to 0 eV": 1.48, "−0.3 to 0 eV": 1.42, "0 to 0.3 eV": 0.99, "0 to 1.5 eV": 0.69}, "shares_at_the_fermi_level_percent": {"Ta 5d": 52, "Ti 3d": 25, "W 5d": 6, "the rest": 16}, "states_at_the_fermi_level_per_eV_per_atom_of_its_element": {"Ti 3d": 1.32, "Ta 5d": 0.91, "W 5d": 0.62}}, "ground_state": {"method": "r²SCAN", "program": "our DFT code", "energy_above_hull_meV_per_atom": 45, "magnetic_order": "antiferromagnetic", "kind_of_order_is_decided_in_this_method": false}, "notes_on_the_results": {"notes": ["Within 1.5 eV of the Fermi level the density of states, per eV and atom and averaged over about 0.1 eV, is highest (1.66) at −1.40 eV. It stays above half of that from −1.83 to +0.72 eV, which reaches beyond those 1.5 eV. Within 1.5 eV of the Fermi level it is lowest (0.28) at +1.20 eV.", "The remaining notes are on the crystal's structure and ground state.", "The magnetic order is undecided, since the lowest states are too close to rank with confidence. DFT often gives a metal weak moments that the real one lacks, so this one's may not be real."]}, "run_times": {"this_property": ["Our DFT code, r²SCAN single point with density of states (9 atoms, 324 k-points, 2,312-point k-mesh for the density of states, spin-polarised): 79 s on 16 vCPUs (AMD EPYC)."]}}